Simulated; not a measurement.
{"formula": "Na3RuO5", "space_group": "P3_121", "property": "relaxed structure and formation energy", "method": {"name": "r²SCAN", "program": "dft", "known_error": "On oxides and halides in our tests, it missed measured formation enthalpies by 0.07 eV per atom and volumes by 1% on average. Its competing phases and elements may have used any of our builds. Put on one zero, their energies agreed within 0.13 meV per atom in nine of ten, but about one magnetic run in fifty ended in another state."}, "notes": ["A learned potential took the relaxation's first steps, and DFT finished it. No distortion of lower symmetry was looked for, except any that an order of spins or orbitals brings, so the crystal may be unstable against one.", "The hull is built from a list of measured and predicted phases of these elements, in the same method. Most of those were relaxed by a learned potential and then loosely by DFT, which in a few left the potential's cell as it was.", "In our tests the cohesive energies of 22 transition metals missed by 0.4 eV per atom on average, and a compound carries its elements' errors in proportion.", "A label such as Na1 counts that element's sites, in the structure's order.", "The formation energy is relative to bcc Na, hcp Ru and O₂ molecules.", "Our list of phases has no other structure of this formula, so none was compared.", "Its gap is called direct or indirect in the zone of the magnetic cell, which is twice as large as the crystal's primitive cell and folds its bands.", "The calculation leaves out spin–orbit coupling, which is strong on Ru, and can change or remove the moments, and with them the order and any gap.", "r²SCAN can choose the wrong magnetic order, or give one to a crystal that really has none."], "caution": "Some of these results are doubtful; see the notes after them.", "values": {"formation_energy_eV_per_atom": -1.404, "energy_above_hull_meV_per_atom": 20, "cohesive_energy_eV_per_atom": 4.04, "band_gap_eV": 0.71, "gap_is_direct": false, "least_direct_gap_eV": 0.73, "density_g_per_cm3": 3.58, "volume_Å3_per_atom": 12.89, "magnetic_order": "antiferromagnetic", "kind_of_order_is_decided_in_this_method": true, "net_moment_μB_per_formula_unit": 0.0, "dimensions_of_bonding": 3, "is_polar": false, "nearest_neighbours_Å": {"Ru–O": 1.74, "Na–O": 2.29}, "neighbours": {"Na1": "6 O (2 at 2.30, 2 at 2.32 and 2 at 2.71 Å)", "Na2": "7 O (6 at 2.29 to 2.71 and 1 at 3.12 Å) [1 more O at 3.23 Å]", "Ru": "5 O (1 at 1.74, 2 at 1.81 and 2 at 1.84 Å)", "O1": "1 Ru at 1.74 Å and 4 Na (2 at 2.40 and 2 at 2.71 Å)", "O2": "1 Ru at 1.81 Å and 3 Na (1 at 2.29, 1 at 2.30 and 1 at 2.33 Å)", "O3": "1 Ru at 1.84 Å and 5 Na (4 at 2.32 to 2.71 and 1 at 3.12 Å)"}, "shortest_distances_of_other_pairs_Å": {"Na–Ru": 3.14, "Na–Na": 3.21}, "lowest_mixture_of_other_formulas": [{"formula": "Na3RuO4", "space_group": "C2/m", "share_of_atoms": 0.444, "formation_energy_eV_per_atom": -1.598, "structure_is_from": "the Materials Project"}, {"formula": "Na2RuO4", "space_group": "P2_1/c", "share_of_atoms": 0.389, "formation_energy_eV_per_atom": -1.469, "structure_is_from": "the Materials Project"}, {"formula": "NaO2", "space_group": "Pnnm", "share_of_atoms": 0.167, "formation_energy_eV_per_atom": -0.856, "structure_is_from": "the Materials Project"}], "energy_above_that_mixture_meV_per_atom": 20}, "structure": {"cell": {"a": 5.485, "c": 13.36}, "sites": [["Na", "3a", 0.2701, 0, "1/3"], ["Na", "6c", 0.095, 0.3842, 0.919], ["Ru", "3b", 0.3913, 0, "5/6"], ["O", "3b", 0.7092, 0, "5/6"], ["O", "6c", 0.1665, 0.8373, 0.9408], ["O", "6c", 0.1683, 0.6622, 0.7693]], "relaxed_in": "r²SCAN", "before_relaxation": {"source": "a guess, made by putting other elements into another crystal's structure, and relaxing or resizing it with learned potentials", "space_group": "P3_121", "cell": {"a": 5.489, "c": 13.243}, "sites": [["Na", "3a", 0.2729, 0, "1/3"], ["Na", "6c", 0.0897, 0.3823, 0.9181], ["Ru", "3b", 0.3843, 0, "5/6"], ["O", "3b", 0.7059, 0, "5/6"], ["O", "6c", 0.1553, 0.8383, 0.9389], ["O", "6c", 0.1838, 0.6593, 0.7665]]}}, "notes_on_the_results": {"notes": ["Through its 6 O, Na1 shares edges with 8 Na, and corners with 2 Na (Na–O–Na 143°) and 6 Ru. Through its 7 O, Na2 shares edges with 9 Na and 3 Ru, and corners with 5 Na and 1 Ru. Through its 5 O, Ru shares edges with 6 Na, and corners with 8 Na.", "Without a U, the gap in r²SCAN of a compound with moments on an open d shell can be several times too narrow."]}, "run_times": {"relaxation_and_ground_state": ["The learned potential PET-MAD, first guess at the structure, which DFT may not use (27 atoms): 12 s on 4 vCPUs (AMD EPYC).", "r²SCAN single point, 2 runs (27 atoms): 13 s (81 k-points, light settings) and 18 s (36 k-points, spin-polarised) on 4 vCPUs (AMD EPYC).", "r²SCAN single point, 13 runs (spin-polarised): from 6 s (27 atoms, 81 k-points, light settings) to 75 s (27 atoms, 196 k-points) on 16 vCPUs, summing to 6.7 min.", "r²SCAN relaxation (27 atoms, 81 k-points, spin-polarised, 7 steps): 31 s on 16 vCPUs (Intel Xeon).", "r²SCAN single point with band energies, 2 runs (54 atoms, 98 k-points, spin-polarised): 3.3 min (bands at 60 k-points) and 4.1 min (bands at 52 k-points) on 16 vCPUs.", "Together these used 3.9 vCPU-hours."]}}